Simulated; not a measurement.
{"formula": "BiOI", "space_group": "P4/nmm", "property": "the gap and the moments in a hybrid functional", "method": {"name": "a hybrid functional, starting from the crystal as relaxed in r²SCAN+rVV10", "program": "dft", "settings": {"hybrid": "B3LYP"}, "run_in": "B3LYP", "as_run": ["The DFT code calculated the crystal as relaxed in r²SCAN+rVV10, with no atom moved, in B3LYP, which has 20% exact exchange at every range, with parameters fitted to molecules."], "in_general": "Bands and any moments are made self-consistent in the hybrid from the ground state's magnetic order, with atoms held and without spin–orbit coupling. The less a crystal screens, the more exact exchange it needs. In our tests against 125 nonmagnetic solids' measured gaps, HSE06 was mostly nearer where PBE0 gave under 5 eV, which averaged 0.5 too wide. PBE0 was nearer above. Beyond 6.5 eV both fell short. The DFT code gives the levels and the moments, and our own scripts find the band edges among them.", "caveats": ["Spin–orbit coupling, which is left out, may narrow this gap. In our tests on 266 insulators with bismuth, pooled over methods from PBE and r²SCAN to hybrids and G₀W₀, it took 0.45 eV off the gap in the median, and up to 1.7."]}, "notes": ["The DFT code calculated the crystal as relaxed in r²SCAN+rVV10, with no atom moved, in B3LYP, which has 20% exact exchange at every range, with parameters fitted to molecules."], "values": {"band_gap_by_B3LYP_in_eV": 2.73}, "structure": {"origin_choice": 2, "cell": {"a": 3.99, "c": 9.239}, "sites": [["Bi", "2c", 0.25, 0.25, 0.1319], ["O", "2a", 0.75, 0.25, 0], ["I", "2c", 0.25, 0.25, 0.6689]], "relaxed_in": "r²SCAN+rVV10", "starting_structure": "a measured one from the Crystallography Open Database"}, "notes_on_the_results": {"notes": ["Band gap (B3LYP): 2.73 eV, indirect, from a point near k = (0.42, 0, 0.5) to Z. The least direct gap is 3.02 eV, at Z. Spin–orbit coupling, which is left out, may narrow this gap. In our tests on 266 insulators with bismuth, pooled over methods from PBE and r²SCAN to hybrids and G₀W₀, it took 0.45 eV off the gap in the median, and up to 1.7. r²SCAN+rVV10's own gap is 1.90 eV, and its least direct gap is 2.18 eV. Here k is in the reciprocal axes of the conventional cell."]}, "run_times": {"this_calculation": ["B3LYP single point with band energies (6 atoms, 64 k-points, bands at 2 k-points): 16 s on 16 vCPUs (AMD EPYC)."]}}